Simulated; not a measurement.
{"formula": "CaCuAl3", "space_group": "I4mm", "property": "plasma frequency and Fermi velocity", "method": {"name": "r²SCAN", "program": "The DFT code and BoltzTraP2 26.3.1", "known_error": "In our tests on 28 metals, its plasma frequencies missed the measured ones by 13% in the median and were mostly too high, most of all in the magnets Fe and FeSn, at 1.7 and 2.6 times the measured."}, "notes": ["BoltzTraP2 interpolated the bands from 187 irreducible k-points. The sums over the Fermi surface are at 300 K, without spin–orbit coupling. The plasma frequency is Drude's, unscreened. All electrons are taken to have one mean free path λ, which isn't calculated. Correlations that make electrons heavier are left out."], "values": {"plasma_frequency_eV": 5.9, "rms_fermi_velocity_1e5_m_per_s": 8.58, "resistivity_times_mean_free_path_1e-16_ohm_m2": 12.4, "lowest_plasma_frequency_eV": 5.86, "highest_plasma_frequency_eV": 5.96, "resistivity_times_mean_free_path_along_best_axis_1e-16_ohm_m2": 12.4, "resistivity_times_mean_free_path_along_worst_axis_1e-16_ohm_m2": 12.5}, "structure": {"cell": {"a": 4.133, "c": 11.076}, "sites": [["Ca", "2a", 0, 0, 0], ["Cu", "2a", 0, 0, 0.3871], ["Al", "2a", 0, 0, 0.6065], ["Al", "4b", 0, 0.5, 0.2619]], "relaxed_in": "r²SCAN", "starting_structure": "a calculated one from the Alexandria database"}, "ground_state": {"method": "r²SCAN", "program": "dft", "energy_above_hull_meV_per_atom": 21, "magnetic_order": "none"}, "notes_on_the_results": {"notes": ["The plasma frequency is 5.86 eV in the ab plane and 5.96 along c, with a root mean square of 5.90. On their own k-mesh, these sums have 0.34 states per eV and atom at the Fermi level.", "The resistivity times λ is 12.4 × 10⁻¹⁶ Ω m² in the ab plane and 12.5 along c, with a harmonic mean of 12.4."]}, "run_times": {"this_property": ["r²SCAN single point with band energies, 3 runs (5 atoms, 512 k-points): from 10 s (bands at 89 k-points) to 21 s (bands at 320 k-points) on 4 vCPUs (AMD EPYC), summing to 46 s.", "BoltzTraP2, band interpolation and Boltzmann transport, 2 runs (5 atoms, 3 bands): 8 s (187 irreducible k-points) and 9 s (89 irreducible k-points) on 4 vCPUs (Intel Xeon).", "Together these used 4.2 vCPU-minutes."]}}